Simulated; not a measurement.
{"formula": "GdTa4O12", "space_group": "Pm", "property": "orbital make-up of the electronic states", "method": {"name": "r²SCAN, with Löwdin's projections of the states", "program": "our DFT code", "known_error": "In our tests on 61 crystals, our DFT code and VASP agreed within 0.05 eV on a centre and 1 point on a share nine times in ten, but another choice of orbitals often changes a share by 10 to 60% of itself, and typically moves a centre by 0.1 eV, or by 0.3 for an early metal's d and 0.7 for a metal's p."}, "notes": ["Our DFT code projects the states on free atoms' orbitals, made orthogonal by Löwdin's method, and our own script averages over energy, so counts and shares are approximate.", "A shell's centre is the mean energy of the middle 80% of its filled states, over all its element's atoms, and its marks are the means around their 10% and 90% points. Its count includes its share of the bonds, so a formally empty shell has one too.", "What a shell has below the lowest energy that is counted, as in the 2s bands of N, O and F, is left out, so its count can be short.", "r²SCAN puts Gd's filled 4f states about 3 eV too high, and its empty ones too low.", "Energies are from the valence-band top, and states are counted down to −12 eV. A shell may have gaps between its marks, so its centre is a mean and needn't be a level. Weight in a distant band can pull a mark far out, and the centre too.", "The shares of the highest filled and the lowest empty state are means over any states that are degenerate with them. Those within 0.3 eV can differ, since a flatter band nearby can outweigh that state.", "The rest of the states lies in shells that aren't named, such as most elements' outer s, or in no orbital, as between the atoms. Most metals' empty p shells aren't projected on, so their neighbours' counts and shares take in part of that weight.", "The d shell of Gd is wide enough to take in part of the neighbours' states, so its weight in the filled states can be too high.", "These states are calculated without spin–orbit coupling, which would split Gd 4f and Ta 5d.", "The remaining notes are on the crystal's structure and ground state.", "r²SCAN can choose the wrong magnetic order, or give one to a crystal that really has none."], "caution": "The crystal's structure or ground state is in some doubt; see the notes after the results.", "values": {"filled_shells": {"Gd 5d": {"electrons_per_atom": 1.1, "centre_eV": -2.95, "lower_mark_eV": -5.0, "upper_mark_eV": -1.0}, "Gd 4f": {"electrons_per_atom": 7.1, "centre_eV": -2.6, "lower_mark_eV": -3.0, "upper_mark_eV": -2.0}, "Ta 5d": {"electrons_per_atom": 2.3, "centre_eV": -3.83, "lower_mark_eV": -5.4, "upper_mark_eV": -1.9}, "O 2p": {"electrons_per_atom": 4.9, "centre_eV": -2.45, "lower_mark_eV": -4.9, "upper_mark_eV": -0.6}}, "shares_within_0.3_eV_of_the_valence_band_top_percent": {"O 2p": 96, "Ta 5d": 2, "Gd 5d": 1, "Gd 4f": 1, "the rest": 1}, "shares_within_0.3_eV_of_the_conduction_band_bottom_percent": {"O 2p": 96, "Ta 5d": 2, "the rest": 2}, "shares_of_the_highest_filled_state_percent": {"O 2p": 97, "Gd 5d": 1, "Ta 5d": 1, "the rest": 1}, "shares_of_the_lowest_empty_state_percent": {"O 2p": 94, "Ta 5d": 2, "the rest": 3}, "other_spins_edge_below_the_valence_band_top_eV": 0.07, "other_spins_edge_above_the_conduction_band_bottom_eV": 3.04, "top_and_bottom_have_opposite_spins": false}, "structure": {"cell": {"a": 5.4, "b": 7.863, "c": 5.457, "beta": 90.64}, "sites": [["Gd", "1a", 0, 0, 0], ["Ta", "2c", 0.0021, 0.2688, 0.5303], ["Ta", "2c", 0.5001, 0.2567, 0.0361], ["O", "1a", 0.5735, 0, 0.0622], ["O", "1a", 0.9477, 0, 0.5338], ["O", "1b", 0.0916, 0.5, 0.5447], ["O", "1b", 0.4495, 0.5, 0.0143], ["O", "2c", 0.2049, 0.2065, 0.2521], ["O", "2c", 0.2598, 0.1956, 0.7758], ["O", "2c", 0.7143, 0.2812, 0.3278], ["O", "2c", 0.7888, 0.2527, 0.8262]], "relaxed_in": "r²SCAN", "starting_structure": "a calculated one from the Materials Project"}, "ground_state": {"method": "r²SCAN", "program": "our DFT code", "energy_above_hull_meV_per_atom": 98, "magnetic_order": "ferromagnetic", "kind_of_order_is_decided_in_this_method": false}, "notes_on_the_results": {"notes": ["The remaining notes are on the crystal's structure and ground state.", "The crystal's relaxation began in space group Amm2 with 17 atoms in the primitive cell, and didn't keep that symmetry.", "The magnetic order is undecided, since the lowest states are too close to rank with confidence.", "The gap depends on the order: in r²SCAN and on the same k-points, another state, with opposed spins and no net moment, has a gap that is 0.07 eV wider.", "In r²SCAN, a gap as narrow as this crystal's is often half the real one, or less."]}, "run_times": {"this_property": ["Our DFT code, r²SCAN single point with density of states (68 atoms, 72 k-points, 210-point k-mesh for the density of states, spin-polarised): 48 min on 16 vCPUs (AMD EPYC)."]}}